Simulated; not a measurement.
{"material": "amorphous AlPO₄ on 4H-SiC", "family": "amorphous insulators on GaN and silicon carbide", "design": {"channel": "4H-SiC", "host": "P", "guest": "Al", "share": 0.5, "nitrogen": 0}, "what": "one cell of amorphous AlPO₄", "formula": "Al19O76P19", "method": "Quenched from the melt with the learned potential PET-MAD, which also gave the vibrations, and relaxed with its cell in r²SCAN (our DFT code). The gap with vibrations is from one snapshot, so its difference from the gap at rest is noisy. A gap is at Γ. It passes over one filled level for every 20 anions, and up to as many empty ones that are spread over fewer than ten atoms. The optical permittivity is from r²SCAN in VASP.", "check_against_measurements": {"summary": "Barriers for holes were compared with 18 photoemission values from three groups, mostly of simple oxides on GaN. A change of insulator within one group's values was 0.63 eV off, against 1.03 eV for predicting no change, but among the metal oxides alone it was hardly better than predicting no change. Barriers for electrons failed the same check (1.6 eV off, no better than no change), and oxynitrides, the interface's own dipole and the other properties are unchecked.", "properties": {"barrier for holes": {"bar": "missed, with an error in a change of 0.63 eV, where 0.5 was allowed and predicting no change gives 1.03", "least_change_taken_as_resolved": "0.65 eV"}}, "failed": {"barrier for electrons": "an error in a change of 1.63 eV, against a bar of 0.50 and 1.60 for predicting no change"}}, "known_limit": "Against 12 measured cases on GaN and SiC, ten of this method's conduction edges were within about 0.8 eV, as often high as low. MgO's was about 3 eV too low, and that of an oxide of Al and Ti 1.5 eV too high. So a change in the barrier for electrons between insulators was no better than predicting none.", "caveats": ["By our own rule, a cell is partly crystallised if its cations' strongest Bragg peak is over half a perfect crystal's. Glassy ones have 0.15 to 0.4 of it, and some lie between.", "The hybrid's gaps of these glasses can miss those of real films by about 2 eV either way. Silica's is 9.9 eV against a measured 8.9 (Afanas'ev and Stesmans, 2000), and MgO's barriers on GaN are 2.3 eV for holes and 0.1 for electrons, against a measured 1.2 and 2.8 (Supardan and colleagues, 2019)."], "quench_ps": 13.8, "partly_crystallised": false, "density_g_cm3": 2.072, "optical_permittivity_zz": 2.01, "gap_ev": {"r2scan": 5.196, "hse06": 6.287, "dielectric_dependent_pbe0": 9.6, "dielectric_dependent_pbe0_with_vibrations": 9.065}, "cations": {"Al": {"anions_around": 4.105, "median_bond_angstrom": 1.769}, "P": {"anions_around": 4.0, "median_bond_angstrom": 1.525}}, "largest_force_left_ev_angstrom": 0.026, "structure_from_learned_potential": {"lattice_angstrom": [[12.302, 0.0, 0.0], [0.0, 12.302, 0.0], [0.0, 0.0, 12.302]], "sites_fractional": [["O", 0.2015, 0.3989, 0.5437], ["O", 0.3215, 0.0822, 0.5044], ["O", 0.5297, 0.9024, 0.0228], ["O", 0.6024, 0.4555, 0.9342], ["P", 0.4574, 0.8919, 0.7268], ["P", 0.9242, 0.6486, 0.3332], ["Al", 0.54, 0.7488, 0.5553], ["P", 0.1805, 0.3297, 0.2221], ["O", 0.479, 0.1584, 0.1242], ["O", 0.9506, 0.3433, 0.698], ["O", 0.9506, 0.9929, 0.614], ["P", 0.9675, 0.0143, 0.0988], ["O", 0.8889, 0.1473, 0.7635], ["O", 0.6678, 0.592, 0.1938], ["O", 0.0907, 0.0147, 0.7649], ["P", 0.8078, 0.8447, 0.7954], ["Al", 0.0318, 0.7433, 0.7835], ["O", 0.4094, 0.7651, 0.1765], ["O", 0.049, 0.5464, 0.5257], ["Al", 0.1887, 0.5407, 0.4989], ["O", 0.3896, 0.1242, 0.3], ["Al", 0.2072, 0.9577, 0.0975], ["O", 0.9288, 0.1317, 0.111], ["Al", 0.6581, 0.6703, 0.083], ["O", 0.5379, 0.2931, 0.8197], ["O", 0.2776, 0.4842, 0.393], ["Al", 0.0271, 0.2217, 0.0582], ["O", 0.0993, 0.1702, 0.9541], ["O", 0.5168, 0.982, 0.2231], ["O", 0.1855, 0.9883, 0.3742], ["O", 0.7316, 0.6069, 0.9721], ["O", 0.3554, 0.2912, 0.4573], ["O", 0.9293, 0.8355, 0.8151], ["Al", 0.8202, 0.0612, 0.6572], ["O", 0.9159, 0.7367, 0.0493], ["O", 0.7991, 0.4134, 0.1392], ["O", 0.2134, 0.8265, 0.1574], ["O", 0.7148, 0.5337, 0.7799], ["O", 0.052, 0.1705, 0.6377], ["P", 0.056, 0.0449, 0.6502], ["P", 0.9843, 0.6438, 0.0064], ["P", 0.5859, 0.9934, 0.5552], ["O", 0.8924, 0.9392, 0.1627], ["O", 0.6753, 0.4006, 0.3362], ["O", 0.9728, 0.982, 0.9785], ["O", 0.4998, 0.9904, 0.6558], ["O", 0.509, 0.357, 0.2303], ["O", 0.2935, 0.3164, 0.1755], ["P", 0.8692, 0.4239, 0.0399], ["O", 0.0408, 0.6257, 0.2955], ["P", 0.5986, 0.3074, 0.3051], ["Al", 0.6073, 0.8311, 0.9238], ["O", 0.3312, 0.782, 0.9572], ["O", 0.2856, 0.7907, 0.3379], ["O", 0.5482, 0.2531, 0.4023], ["O", 0.8539, 0.1898, 0.5812], ["O", 0.5537, 0.7091, 0.9931], ["P", 0.2627, 0.3668, 0.4395], ["Al", 0.0838, 0.0418, 0.9038], ["O", 0.7717, 0.7486, 0.7239], ["P", 0.7094, 0.5106, 0.899], ["P", 0.4273, 0.0647, 0.1997], ["O", 0.3316, 0.017, 0.1379], ["Al", 0.7346, 0.6243, 0.6657], ["O", 0.6262, 0.6459, 0.5835], ["O", 0.9949, 0.6396, 0.885], ["O", 0.8747, 0.7428, 0.2725], ["P", 0.9286, 0.2291, 0.674], ["O", 0.1372, 0.4434, 0.1985], ["O", 0.1946, 0.9584, 0.9544], ["O", 0.1602, 0.7839, 0.7976], ["P", 0.5521, 0.3286, 0.9313], ["Al", 0.6383, 0.1706, 0.1078], ["O", 0.8554, 0.5467, 0.3261], ["O", 0.4491, 0.347, 0.0017], ["Al", 0.7421, 0.4919, 0.2521], ["O", 0.6915, 0.046, 0.0917], ["O", 0.6349, 0.2671, 0.0041], ["O", 0.6902, 0.047, 0.588], ["O", 0.0926, 0.6359, 0.0653], ["Al", 0.8453, 0.8096, 0.1504], ["Al", 0.6193, 0.9357, 0.1291], ["P", 0.9599, 0.6234, 0.5638], ["Al", 0.2552, 0.8562, 0.8672], ["Al", 0.1297, 0.5826, 0.1917], ["Al", 0.432, 0.1625, 0.4338], ["O", 0.3517, 0.925, 0.7785], ["O", 0.8037, 0.4256, 0.9296], ["O", 0.0837, 0.0066, 0.1464], ["O", 0.6019, 0.8745, 0.5217], ["Al", 0.4394, 0.7877, 0.037], ["O", 0.1837, 0.3107, 0.35], ["O", 0.9244, 0.538, 0.0509], ["P", 0.2929, 0.754, 0.2157], ["O", 0.5501, 0.8705, 0.8052], ["O", 0.2945, 0.8761, 0.5145], ["O", 0.5265, 0.0576, 0.47], ["O", 0.9558, 0.3414, 0.0264], ["O", 0.4472, 0.7895, 0.6584], ["Al", 0.4262, 0.3, 0.1324], ["O", 0.1529, 0.9998, 0.5796], ["O", 0.778, 0.9525, 0.7468], ["O", 0.258, 0.6358, 0.2138], ["O", 0.2368, 0.6777, 0.5028], ["P", 0.3145, 0.7644, 0.4593], ["O", 0.0048, 0.7003, 0.6478], ["O", 0.7464, 0.833, 0.9059], ["P", 0.2361, 0.9975, 0.4809], ["O", 0.854, 0.5725, 0.5988], ["O", 0.4312, 0.7272, 0.4599], ["O", 0.702, 0.8087, 0.1298], ["O", 0.6637, 0.2261, 0.2353], ["O", 0.1023, 0.248, 0.1784], ["O", 0.9318, 0.691, 0.4545]]}, "structure_after_r2scan": {"lattice_angstrom": [[12.347, 0.086, 0.31], [0.086, 12.347, 0.238], [0.31, 0.238, 12.193]], "sites_fractional": [["O", 0.1971, 0.391, 0.5548], ["O", 0.3242, 0.0674, 0.5149], ["O", 0.5255, 0.9034, 0.0222], ["O", 0.6141, 0.47, 0.9643], ["P", 0.4607, 0.8804, 0.722], ["P", 0.9119, 0.6522, 0.3416], ["Al", 0.5479, 0.7368, 0.551], ["P", 0.1743, 0.3347, 0.2307], ["O", 0.4757, 0.1655, 0.1272], ["O", 0.945, 0.3215, 0.535], ["O", 0.96, 0.9733, 0.6207], ["P", 0.9653, 0.0191, 0.1034], ["O", 0.8651, 0.1714, 0.6776], ["O", 0.6667, 0.5929, 0.2052], ["O", 0.0814, 0.0426, 0.7651], ["P", 0.8065, 0.8526, 0.7896], ["Al", 0.0314, 0.7521, 0.7842], ["O", 0.4078, 0.759, 0.1816], ["O", 0.056, 0.554, 0.5281], ["Al", 0.1949, 0.5332, 0.5098], ["O", 0.3788, 0.1248, 0.3028], ["Al", 0.2063, 0.9626, 0.101], ["O", 0.9289, 0.1369, 0.1176], ["Al", 0.6571, 0.6762, 0.0946], ["O", 0.5557, 0.3346, 0.825], ["O", 0.2773, 0.4758, 0.3974], ["Al", 0.0318, 0.2266, 0.0681], ["O", 0.1049, 0.1749, 0.9614], ["O", 0.5017, 0.9808, 0.2208], ["O", 0.1963, 0.9768, 0.3852], ["O", 0.7418, 0.6201, 0.9843], ["O", 0.3424, 0.2768, 0.4581], ["O", 0.9262, 0.8431, 0.8114], ["Al", 0.8229, 0.046, 0.617], ["O", 0.9141, 0.7438, 0.059], ["O", 0.8041, 0.4161, 0.1551], ["O", 0.2172, 0.8344, 0.171], ["O", 0.7201, 0.544, 0.7961], ["O", 0.0548, 0.1522, 0.5889], ["P", 0.0583, 0.0372, 0.6445], ["P", 0.9845, 0.653, 0.0138], ["P", 0.5873, 0.9797, 0.5355], ["O", 0.8859, 0.9438, 0.167], ["O", 0.667, 0.3945, 0.3448], ["O", 0.9747, 0.9923, 0.9814], ["O", 0.5063, 0.9767, 0.6449], ["O", 0.5041, 0.3569, 0.24], ["O", 0.2897, 0.3257, 0.1829], ["P", 0.8772, 0.4318, 0.0542], ["O", 0.0264, 0.6319, 0.293], ["P", 0.5927, 0.3042, 0.3122], ["Al", 0.6062, 0.8326, 0.9236], ["O", 0.3313, 0.7834, 0.9627], ["O", 0.2847, 0.7744, 0.3495], ["O", 0.54, 0.2457, 0.4111], ["O", 0.8782, 0.1265, 0.4918], ["O", 0.5566, 0.7108, 0.0005], ["P", 0.2545, 0.3586, 0.446], ["Al", 0.0899, 0.0513, 0.9063], ["O", 0.7728, 0.7554, 0.7241], ["P", 0.7192, 0.5237, 0.9172], ["P", 0.4173, 0.0695, 0.1999], ["O", 0.3234, 0.0316, 0.1359], ["Al", 0.7414, 0.6286, 0.6746], ["O", 0.6395, 0.6415, 0.5871], ["O", 0.9923, 0.6482, 0.8908], ["O", 0.8578, 0.7476, 0.2846], ["P", 0.9268, 0.2081, 0.5672], ["O", 0.1287, 0.4479, 0.2067], ["O", 0.1972, 0.9627, 0.9555], ["O", 0.156, 0.7948, 0.8061], ["P", 0.5608, 0.3491, 0.942], ["Al", 0.635, 0.1736, 0.1121], ["O", 0.8443, 0.5506, 0.3423], ["O", 0.4532, 0.3611, 0.0112], ["Al", 0.7392, 0.4925, 0.267], ["O", 0.6836, 0.0481, 0.0925], ["O", 0.6369, 0.2737, 0.008], ["O", 0.6916, 0.0317, 0.5594], ["O", 0.0939, 0.6461, 0.0657], ["Al", 0.8373, 0.8162, 0.1589], ["Al", 0.61, 0.9377, 0.1274], ["P", 0.9663, 0.6284, 0.5714], ["Al", 0.2552, 0.8561, 0.8715], ["Al", 0.1226, 0.5872, 0.1946], ["Al", 0.4255, 0.1527, 0.4354], ["O", 0.3528, 0.9163, 0.7714], ["O", 0.8154, 0.4392, 0.9436], ["O", 0.0788, 0.005, 0.1509], ["O", 0.6045, 0.8618, 0.5042], ["Al", 0.4377, 0.7865, 0.0401], ["O", 0.1731, 0.3118, 0.3595], ["O", 0.9297, 0.545, 0.0662], ["P", 0.2902, 0.7514, 0.2238], ["O", 0.5473, 0.8602, 0.8039], ["O", 0.3066, 0.8615, 0.5211], ["O", 0.524, 0.0435, 0.453], ["O", 0.9648, 0.3502, 0.0354], ["O", 0.4554, 0.7774, 0.6585], ["Al", 0.424, 0.3073, 0.1421], ["O", 0.1617, 0.9749, 0.5953], ["O", 0.7768, 0.9585, 0.7329], ["O", 0.2495, 0.637, 0.217], ["O", 0.2515, 0.6631, 0.5233], ["P", 0.324, 0.7503, 0.4678], ["O", 0.0116, 0.7071, 0.6487], ["O", 0.7434, 0.8453, 0.9032], ["P", 0.2444, 0.9812, 0.4914], ["O", 0.8664, 0.5729, 0.6204], ["O", 0.4413, 0.7149, 0.4591], ["O", 0.6956, 0.8133, 0.1351], ["O", 0.6584, 0.2253, 0.2391], ["O", 0.1029, 0.2517, 0.1865], ["O", 0.9263, 0.6923, 0.4624]]}, "run_times": ["r²SCAN and HSE06 on the channel's crystal in our DFT code (8 atoms): 8 s on 16 vCPUs (Intel Xeon).", "melt, quench and vibrations of the glass with PET-MAD, 6 runs (114 atoms): 1,860 to 2,666 s each on 4 vCPUs (AMD EPYC, Intel Xeon).", "r²SCAN relaxation of the glass in our DFT code, 6 runs (114 atoms): 264 to 468 s each on 16 vCPUs (AMD EPYC, Intel Xeon).", "levels of the glass in our DFT code, once with HSE06 and twice with dielectric-dependent PBE0, 6 runs (114 atoms): 201 to 422 s each on 16 vCPUs (AMD EPYC).", "melt and quench of the insulator on the channel with PET-MAD, 10 runs (288 atoms): 722 to 8,036 s each on 16 vCPUs (AMD EPYC, Intel Xeon).", "r²SCAN relaxation of the stack in our DFT code, 10 runs (384 atoms): 205 to 614 s each on 16 vCPUs (AMD EPYC, Intel Xeon)."]}